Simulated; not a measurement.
{"formula": "AgNiTe", "space_group": "P4/nmm", "property": "orbital make-up of the electronic states", "method": {"name": "r²SCAN, with Löwdin's projections of the states", "program": "our DFT code", "known_error": "In our tests on 61 crystals, our DFT code and VASP agreed within 0.05 eV on a centre and 1 point on a share nine times in ten, but another choice of orbitals often changes a share by 10 to 60% of itself, and typically moves a centre by 0.1 eV, or by 0.3 for an early metal's d and 0.7 for a metal's p."}, "notes": ["Our DFT code projects the states on free atoms' orbitals, made orthogonal by Löwdin's method, and our own script averages over energy, so counts and shares are approximate.", "A shell's centre is the mean energy of the middle 80% of its filled states, over all its element's atoms, and its marks are the means around their 10% and 90% points. Its count includes its share of the bonds, so a formally empty shell has one too.", "Energies are from the Fermi level, and states are counted down to −12 eV, or −17 for Te 5s and Te 5p. A shell may have gaps between its marks, so its centre is a mean and needn't be a level. Weight in a distant band can pull a mark far out, and the centre too.", "Densities of states are of both spins, and are converged to about 5%, except beside narrow peaks and in dips. Those at the Fermi level are averaged over about 0.1 eV, so beside a steep edge they take in its tail.", "The rest of the states lies in shells that aren't named, such as most elements' outer s, or in no orbital, as between the atoms. Most metals' empty p shells aren't projected on, so their neighbours' counts and shares take in part of that weight.", "These states are calculated without spin–orbit coupling, which would split Te 5p."], "structure": {"origin_choice": 2, "cell": {"a": 4.263, "c": 6.155}, "sites": [["Ag", "2c", 0.25, 0.25, 0.285], ["Ni", "2a", 0.75, 0.25, 0], ["Te", "2c", 0.25, 0.25, 0.7527]], "relaxed_in": "r²SCAN", "starting_structure": "a calculated one from the Alexandria database"}, "values": {"filled_shells": {"Ag 4d": {"electrons_per_atom": 9.8, "centre_eV": -4.83, "lower_mark_eV": -5.9, "upper_mark_eV": -3.2}, "Ni 3d": {"electrons_per_atom": 9.0, "centre_eV": -1.58, "lower_mark_eV": -3.4, "upper_mark_eV": -0.5}, "Te 5s": {"electrons_per_atom": 1.8, "centre_eV": -12.49, "lower_mark_eV": -13.2, "upper_mark_eV": -7.6}, "Te 5p": {"electrons_per_atom": 4.5, "centre_eV": -4.4, "lower_mark_eV": -6.7, "upper_mark_eV": -1.1}}, "states_at_the_fermi_level_per_eV_per_atom": 0.52, "mean_states_per_eV_per_atom_in_ranges_from_the_fermi_level": {"−1.5 to 0 eV": 1.22, "−0.3 to 0 eV": 0.63, "0 to 0.3 eV": 0.5, "0 to 1.5 eV": 0.25}, "shares_at_the_fermi_level_percent": {"Ni 3d": 53, "Te 5p": 32, "Ag 4d": 5, "Te 5s": 2, "the rest": 9}, "states_at_the_fermi_level_per_eV_per_atom_of_its_element": {"Ag 4d": 0.077, "Ni 3d": 0.83, "Te 5s": 0.024, "Te 5p": 0.51}}, "ground_state": {"method": "r²SCAN", "program": "our DFT code", "energy_above_hull_meV_per_atom": 111, "magnetic_order": "none"}, "notes_on_the_results": {"notes": ["Within 1.5 eV of the Fermi level the density of states, per eV and atom and averaged over about 0.1 eV, is highest (2.74) at −1.35 eV. It stays above half of that from −2.12 to −1.18 eV, which reaches beyond those 1.5 eV. Within 1.5 eV of the Fermi level it is lowest (0.011) at +0.90 eV."]}, "run_times": {"this_property": ["Our DFT code, r²SCAN single point with density of states (6 atoms, 384 k-points, 2,816-point k-mesh for the density of states): 19 s on 4 vCPUs (AMD EPYC)."]}}